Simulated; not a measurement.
{"conductor": "Mo (bcc)", "boundary": "Σ9 (111)/(-1-15)[1-10] asymmetric tilt boundary", "disorientation_deg": 38.9, "series": ["The resistance of grain boundaries in Mo (bcc): the misorientation of the (114) twin, on other planes through [1-10]", "The resistance of the Σ9 (111)/(-1-15)[1-10] asymmetric tilt boundary in cubic conductors"], "method": "Landauer transmission at zero bias between two semi-infinite perfect crystals, from plane-wave PAW DFT in our DFT code, in r²SCAN, PBEsol and LAK (the meta-GGA of Lebeda, Aschebrock and Kümmel), all on one structure. The junction's potential comes from a slab of 161 atoms, with about 15 Å or more of each crystal, k-points that span 38 Å or more, a Gaussian smearing of 0.1 eV and no search for lower electronic states. The program then solved that slab again with Fermi–Dirac occupations at 300 K, on k-points that it chose for an error of 1% in the resistance (258 inequivalent ones in r²SCAN, where the table of runs counts the first run's). Each crystal's potential comes from a bulk run of its own. The plane waves fade out smoothly around 450 eV in r²SCAN, 300 eV in PBEsol and 570 eV in LAK. The conductance per area, G, is averaged over the electrons' energies at 300 K, with the atoms at rest, and is summed over 329 inequivalent k-points in r²SCAN, which the program refined. With G₁ and G₂ the perfect crystals' ballistic conductances, the specific resistance is 1/G − (1/G₁ + 1/G₂)/2, a formula that takes the arriving electrons' directions to be randomised. 1 fΩ m² is 10⁻¹⁵ Ω m².", "structure_found_by": "The clean boundary is flat, ordered and at 0 K. 957 trials on interatomic potentials, ranked by the learned potential PET-MAD, proposed its forms. r²SCAN relaxed the best in a periodic bicrystal, whose boundaries are about 14 Å apart, and this is the lowest that ended soundly, or the simplest that ties with it. It was then set between two perfect crystals at r²SCAN's lattice, which were held at the offset of that bicrystal's grains, and r²SCAN relaxed the 20 Å between them again, in a slab with about 7 Å or more of each.", "tests": "On 15 ordered grain boundaries in 11 conductors, 25 Å of each crystal in the slab changed the resistance by at most 0.5%. Relaxing a region about 10 Å thicker around each of those boundaries changed its resistance by at most 2%. As a second code, SIESTA with TBtrans repeated 200 of our smaller ordered boundaries in PBEsol, on the same structures and by the same formula. Of those, 95 had a guest, and 183 were drawn at random. It gave no result on 2 more. Our DFT code's whole resistance differed from SIESTA's by a median 1.3%, and by at most 20%.", "lab_check": "This method missed its lab check. As a share of what measured polycrystals show for each boundary crossed, which is itself uncertain by up to twofold, the median resistance of clean coincidence boundaries was about 90% in Al, 20% in Cu and 20% in Ni. Against less certain measurements it was about 50% in Au and 80% in Mo. Aluminium's coherent twin resisted 9 times as much as in its one measurement, in each of two programs. Earlier studies by this method missed too, as real boundaries in bulk metals resisted more than the calculated ones.", "results": {"r²SCAN": {"specific_resistance_fOhm_m2": 1.08, "conductance_per_fOhm_m2": 0.526, "perfect_crystal's_ballistic_conductance_per_fOhm_m2": {"lower grain": 1.21, "upper grain": 1.23}, "percent_of_channels_reflected": {"lower grain": 56.6, "upper grain": 57.4}, "percent_that_must_reflect_for_want_of_a_channel_at_the_same_wavevector_of_this_cell": {"lower grain": 7.0, "upper grain": 8.0}, "program's_estimate_of_the_k_sum's_error_in_the_conductance_percent": 0.8}, "PBEsol": {"specific_resistance_fOhm_m2": 1.04, "conductance_per_fOhm_m2": 0.5452, "perfect_crystal's_ballistic_conductance_per_fOhm_m2": {"lower grain": 1.25, "upper grain": 1.27}, "percent_of_channels_reflected": {"lower grain": 56.5, "upper grain": 57.1}, "percent_that_must_reflect_for_want_of_a_channel_at_the_same_wavevector_of_this_cell": {"lower grain": 7.0, "upper grain": 8.0}, "program's_estimate_of_the_k_sum's_error_in_the_conductance_percent": 0.9}, "LAK": {"specific_resistance_fOhm_m2": 1.14, "conductance_per_fOhm_m2": 0.503, "perfect_crystal's_ballistic_conductance_per_fOhm_m2": {"lower grain": 1.16, "upper grain": 1.19}, "percent_of_channels_reflected": {"lower grain": 56.7, "upper grain": 57.7}, "percent_that_must_reflect_for_want_of_a_channel_at_the_same_wavevector_of_this_cell": {"lower grain": 6.0, "upper grain": 8.0}, "program's_estimate_of_the_k_sum's_error_in_the_conductance_percent": 0.8}}, "range_across_methods_as_percent_of_their_mean": 8.8, "resistivity_that_one_such_boundary_across_a_line_every_10_nm_would_add_uOhm_cm": {"r²SCAN": 10.8, "PBEsol": 10.4, "LAK": 11.4}, "copper_calculated_likewise": {"boundary": "Σ5 (210)[001] symmetric tilt boundary", "specific_resistance_fOhm_m2": {"r²SCAN": 0.142, "PBEsol": 0.14, "LAK": 0.146}, "this_boundary's_over_that": {"r²SCAN": 7.6, "PBEsol": 7.4, "LAK": 7.8}}, "the_boundary": {"about": "In r²SCAN, for the clean boundary in the periodic bicrystal. A bond joins atoms within 3.8 Å. An atom is disturbed if its neighbours lie, as a root mean square, over a tenth of the shortest bond from their places in either grain.", "lattice_constants_A": [3.151, 3.151, 3.151], "energy_J_m2": 2.262, "excess_volume_A3_per_A2": 0.27, "repeat's_area_A2": 51.6, "the_boundary's_plane_is": "no mirror or glide plane", "disturbed_atoms_per_nm2": 33.0, "net_bonds_missing_per_nm2": 7.8, "shortest_distances_A": {"bicrystal": {"Mo–Mo": 2.47}, "bulk": {"Mo–Mo": 2.73}}}, "its_electrons": {"method": "r²SCAN", "percent_reflected_at_0.15_eV_below_the_Fermi_level_at_it_and_0.15_eV_above": [56, 57, 57], "least_and_most_Bader_charge_e": {"between_the_crystals": {"Mo": [-0.27, 0.17]}, "in_the_lower_crystal": {"Mo": 0.01}}}, "structure": {"repeat_in_the_plane_A": [[4.4559, 0.0, 0.0], [2.2279, 11.5767, 0.0]], "lower_crystal": {"fills_the_heights_below_A": 3.726, "vectors_A": [[2.2279, -3.8589, 0.0], [4.4559, 0.0, 0.0], [2.2279, -1.2863, 0.9096]], "atoms_A": [["Mo", 4.456, 6.431, 6.0]]}, "atoms_between_A": [["Mo", 4.456, 9.006, 4.186], ["Mo", 2.228, 5.144, 4.187], ["Mo", 4.456, 1.282, 4.19], ["Mo", 2.228, 7.726, 5.084], ["Mo", 4.456, 3.858, 5.08], ["Mo", 2.228, -0.004, 5.09], ["Mo", 4.456, 6.437, 5.992], ["Mo", 2.228, 2.562, 5.991], ["Mo", 2.228, 10.293, 6.004], ["Mo", 2.228, 5.15, 6.884], ["Mo", 4.456, 1.278, 6.901], ["Mo", 4.456, 9.016, 6.912], ["Mo", 4.456, 3.844, 7.801], ["Mo", 2.228, 7.736, 7.829], ["Mo", 2.228, -0.01, 7.847], ["Mo", 4.456, 6.456, 8.711], ["Mo", 2.228, 2.559, 8.716], ["Mo", 2.228, 10.289, 8.753], ["Mo", 2.228, 5.138, 9.565], ["Mo", 4.456, 1.272, 9.664], ["Mo", 4.456, 9.007, 9.684], ["Mo", 4.456, 3.851, 10.474], ["Mo", 4.456, 11.562, 10.535], ["Mo", 2.228, 7.766, 10.554], ["Mo", 4.456, 6.447, 11.423], ["Mo", 2.228, 2.559, 11.51], ["Mo", 2.228, 10.213, 11.553], ["Mo", 2.228, 5.175, 12.117], ["Mo", 4.456, 1.297, 12.361], ["Mo", 4.456, 8.928, 12.598], ["Mo", 4.456, 11.53, 13.096], ["Mo", 4.456, 3.829, 13.088], ["Mo", 2.228, 7.46, 13.299], ["Mo", 2.228, 4.345, 14.464], ["Mo", 2.228, 11.059, 14.484], ["Mo", 4.456, 6.56, 14.553], ["Mo", 2.228, 1.782, 14.982], ["Mo", 2.228, 8.689, 15.438], ["Mo", 4.456, 3.946, 15.803], ["Mo", 4.456, 10.785, 15.947], ["Mo", 2.228, 6.151, 16.294], ["Mo", 4.456, 1.347, 16.509], ["Mo", 4.456, 8.239, 16.853], ["Mo", 2.228, 3.474, 17.229], ["Mo", 2.228, 10.359, 17.501], ["Mo", 4.456, 5.666, 17.787], ["Mo", 2.228, 0.929, 18.075], ["Mo", 2.228, 7.793, 18.407], ["Mo", 4.456, 3.067, 18.722], ["Mo", 4.456, 9.945, 18.999], ["Mo", 2.228, 5.223, 19.309], ["Mo", 4.456, 0.508, 19.58], ["Mo", 4.456, 7.381, 19.895], ["Mo", 2.228, 2.644, 20.226], ["Mo", 2.228, 9.513, 20.527], ["Mo", 4.456, 4.795, 20.813], ["Mo", 2.228, 0.075, 21.117], ["Mo", 2.228, 6.941, 21.438], ["Mo", 4.456, 2.22, 21.734], ["Mo", 4.456, 9.086, 22.03], ["Mo", 2.228, 4.364, 22.34], ["Mo", 2.228, 11.229, 22.639], ["Mo", 4.456, 6.516, 22.942], ["Mo", 2.228, 1.798, 23.25]], "upper_crystal": {"fills_the_heights_above_A": 23.398, "vectors_A": [[4.4559, 0.0, 0.0], [2.2279, 11.5767, 0.0], [-2.2279, -4.7164, 0.3032]], "atoms_A": [["Mo", 4.456, 14.23, 20.215]]}}, "run_times": ["r²SCAN relaxation between two leads, in our DFT code (111 atoms): 16 s on one H200.", "r²SCAN transmission in our DFT code (161 atoms): 2,194 s on one H200.", "PBEsol transmission in our DFT code (161 atoms): 424 s on one H200.", "LAK transmission in our DFT code (161 atoms): 786 s on one H200."]}